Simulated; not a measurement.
{"title": "Ge in place of Si, by its depth in Si(001)-2×1, strained by +3.0% in its plane", "sort": "surface segregation", "process": "epitaxy on Si from the vapour, or its doping, pretreatment or contamination", "equation": "Ge (deep) + Si (shallow) → Ge (shallow) + Si (deep)", "surface": "Si(001)-2×1, strained by +3.0% in its plane: rows of dimers, eight to a cell. It is clean.", "series": [{"series": "surface segregation, as the strain changes (dopant: Ge; crystal: Si; face: (001)-2×1; cover: none)", "what_changes": "the strain", "here": "strained by +3.0% in its plane"}, {"series": "surface segregation, as the dopant changes (crystal: Si; face: (001)-2×1; cover: none; strain: strained by +3.0% in its plane)", "what_changes": "the dopant", "here": "Ge"}, {"series": "surface segregation, as the cover changes (dopant: Ge; crystal: Si; face: (001)-2×1; strain: strained by +3.0% in its plane)", "what_changes": "the cover", "here": "none"}], "method": {"slab": "The slab has 14 atomic layers, and was built, before its strain, at the bulk's r²SCAN+rVV10 lattice constants. Its lowest two layers are held, as is the underside's ending of H. The top's reconstruction and cover were chosen, and weren't tested against others. The dopant was relaxed from the lattice's sites. No other form, such as an interstitial, was searched for. For this record DFT relaxed all but the 64 held atoms of the slab's 256 (GeSi₂₂₃H₃₂), in a periodic cell of 15.84 by 15.84 Å at 90° (2.51 nm²) that is 30 Å high.", "dft": "Plane-wave PAW DFT in our DFT code, with a cutoff of 510 eV (around which the plane waves fade out), the single k-point (0.25, 0.25), Gaussian smearing of 0.02 eV and a dipole correction. Structures were converged on r²SCAN+rVV10's own forces, to 0.03 eV/Å unless a doubt says otherwise, by our optimiser, in which a learned potential only chooses the next point. Each energy is then a single point with a search for lower electronic states, magnetic ones included. The values in HSE06-D3(BJ), rev-vdW-DF2 and RPBE are such single points on r²SCAN+rVV10's structures, and not those methods' own minima or saddles. RPBE has no dispersion term, so can put a state that dispersion binds, as it does a large adsorbed molecule, far too high.", "search": "Each slab was relaxed by DFT from the built lattice, with no search for rebuilt forms, so a lower form may exist."}, "known_errors": ["This sort of step missed our check against measurements. Against 6 measured segregation enthalpies on Si(001) and Ge(001), r²SCAN+rVV10 was off by 0.29 eV on average (53% of their mean size), and too low in 4. On the same structures the error was 0.30 eV (53%) in HSE06-D3(BJ), 0.26 eV (47%) in rev-vdW-DF2, 0.28 eV (51%) in RPBE. Of 9 differences over 0.3 eV between those cases, r²SCAN+rVV10 had the right sign in 8, and was off by 0.39 eV (72%) on average. The references are all one laboratory's, from growth that may not have reached equilibrium, and no compound was checked.", "On our structures, mostly of non-metals, VASP's single points repeated 133 of r²SCAN+rVV10's barriers to 0.008 eV on average (1% of their mean size), and 159 reaction energies to 0.012 eV (1%). A finer k-mesh moved such values by under 0.01 eV on average (under 1%), and by 0.17 eV at most.", "Segregation energies can depend more on the k-mesh than that average, where the dopant gives a carrier. A dopant can also give its carrier to the surface's own states, and its energy then needn't have levelled off by the deep reference's layer.", "Energies are electronic ones, extrapolated to no smearing, with no zero-point, thermal or entropy terms and no spin–orbit coupling. They hold for this slab and coverage, and the slab's size wasn't varied for this case."], "values": [{"quantity": "segregation energy to the top atomic layer", "definition": "The neutral slab's energy with the Ge atom there, less that with it in the ninth atomic layer, so it's negative where the shallower site is favoured. There is one Ge atom to 251 Å² of the face, so neither state is the dilute bulk's.", "eV": {"r²SCAN+rVV10": -0.29, "HSE06-D3(BJ)": -0.28, "rev-vdW-DF2": -0.38, "RPBE": -0.4}, "agreement": "The slab's 3 methods with dispersion agree on the sign, and span 0.10 eV, or 34% of r²SCAN+rVV10's value. RPBE, without dispersion, has the same sign as r²SCAN+rVV10."}, {"quantity": "segregation energy to the second atomic layer", "definition": "As for the value before, at this site.", "eV": {"r²SCAN+rVV10": -0.04, "HSE06-D3(BJ)": 0.0, "rev-vdW-DF2": -0.06, "RPBE": 0.0}, "agreement": "The slab's 3 methods with dispersion span 0.06 eV."}, {"quantity": "segregation energy to the third atomic layer (between the dimer rows)", "definition": "As for the value before, at this site.", "eV": {"r²SCAN+rVV10": -0.05, "HSE06-D3(BJ)": -0.05, "rev-vdW-DF2": -0.07, "RPBE": -0.07}, "agreement": "The slab's 3 methods with dispersion agree on the sign, and span 0.02 eV. RPBE, without dispersion, has the same sign as r²SCAN+rVV10."}, {"quantity": "segregation energy to the third atomic layer (under a dimer row)", "definition": "As for the value before, at this site.", "eV": {"r²SCAN+rVV10": 0.05, "HSE06-D3(BJ)": 0.07, "rev-vdW-DF2": 0.03, "RPBE": 0.03}, "agreement": "The slab's 3 methods with dispersion agree on the sign, and span 0.04 eV."}, {"quantity": "segregation energy to the fourth atomic layer (between the dimer rows)", "definition": "As for the value before, at this site.", "eV": {"r²SCAN+rVV10": -0.04, "HSE06-D3(BJ)": -0.04, "rev-vdW-DF2": -0.05, "RPBE": -0.05}, "agreement": "The slab's 3 methods with dispersion agree on the sign, and span 0.01 eV. RPBE, without dispersion, has the same sign as r²SCAN+rVV10."}, {"quantity": "segregation energy to the fourth atomic layer (under a dimer row)", "definition": "As for the value before, at this site.", "eV": {"r²SCAN+rVV10": 0.02, "HSE06-D3(BJ)": 0.03, "rev-vdW-DF2": 0.02, "RPBE": 0.03}, "agreement": "The slab's 3 methods with dispersion agree on the sign, and span 0.01 eV."}, {"quantity": "segregation energy to the sixth atomic layer", "definition": "As for the value before, at this site.", "eV": {"r²SCAN+rVV10": 0.0, "HSE06-D3(BJ)": 0.0, "rev-vdW-DF2": 0.0, "RPBE": 0.0}, "agreement": "The slab's 3 methods with dispersion span 0.00 eV."}], "notes": ["HSE06-D3(BJ)'s values are less sure, since the program warned of the state “Ge in the second atomic layer” (dispersion reference change)."], "states": {"about": "All of these are r²SCAN+rVV10's, unless a key names another method. An atom's number is its place in the cell, and a bonded neighbour is any atom within about 1.3 times the sum of the covalent radii, which at a saddle can be a mere contact. Bader's charges are left out where their basins were doubtful, and on a slab with covalent bonds between like atoms, where their signs can mislead. Löwdin's are on another scale, and are too positive by the electrons that their orbitals miss, as their mean shows. A slab's gap and edges are those of the whole thin slab at its k-points, surface states and underside included, so they aren't the material's own. Those points omit Γ, so they can overstate even the slab's gap, and serve only to compare states. The dipole is the whole cell's, and is positive where its positive end is on top.", "each": [{"state": "Ge in the top atomic layer", "formula": "GeSi₂₂₃H₃₂", "forms_relaxed_by_dft": 2, "bonded_neighbours_Å": {"Ge11": "Si12 2.46, Si27 2.49, Si23 2.49"}, "loewdin_charges_e": {"Ge11": -0.16, "mean of all atoms": 0.04}, "gap_eV": {"r²SCAN+rVV10": 0.28, "HSE06-D3(BJ)": 0.63}, "band_edges_from_the_vacuum_eV": {"r²SCAN+rVV10": {"highest_filled": -5.16, "lowest_empty": -4.89}, "HSE06-D3(BJ)": {"highest_filled": -5.31, "lowest_empty": -4.69}}, "dipole_e_Å": -0.3, "positions_Å": "Ge11 8.57 7.92 24.50; Si12 10.88 7.92 23.67; Si23 8.03 6.05 22.94; Si27 8.03 9.79 22.94"}, {"state": "Ge in the second atomic layer", "formula": "GeSi₂₂₃H₃₂", "forms_relaxed_by_dft": 4, "bonded_neighbours_Å": {"Ge23": "Si7 2.38, Si11 2.39, Si38 2.45, Si39 2.48"}, "loewdin_charges_e": {"Ge23": -0.11, "mean of all atoms": 0.04}, "gap_eV": {"r²SCAN+rVV10": 0.27, "HSE06-D3(BJ)": 0.56}, "band_edges_from_the_vacuum_eV": {"r²SCAN+rVV10": {"highest_filled": -5.11, "lowest_empty": -4.84}, "HSE06-D3(BJ)": {"highest_filled": -5.22, "lowest_empty": -4.66}}, "dipole_e_Å": -0.3, "positions_Å": "Si7 9.02 3.93 23.56; Si11 9.02 8.03 23.61; Ge23 7.98 5.98 22.92; Si38 5.88 5.96 21.68; Si39 9.95 5.95 21.41"}, {"state": "Ge in the third atomic layer (between the dimer rows)", "formula": "GeSi₂₂₃H₃₂", "forms_relaxed_by_dft": 2, "bonded_neighbours_Å": {"Ge38": "Si54 2.45, Si58 2.45, Si23 2.46, Si22 2.46"}, "loewdin_charges_e": {"Ge38": -0.06, "mean of all atoms": 0.04}, "gap_eV": {"r²SCAN+rVV10": 0.29, "HSE06-D3(BJ)": 0.64}, "band_edges_from_the_vacuum_eV": {"r²SCAN+rVV10": {"highest_filled": -5.18, "lowest_empty": -4.89}, "HSE06-D3(BJ)": {"highest_filled": -5.34, "lowest_empty": -4.7}}, "dipole_e_Å": -0.32, "positions_Å": "Si22 3.79 6.04 22.95; Si23 8.09 5.84 22.95; Ge38 5.94 5.94 21.75; Si54 5.91 3.93 20.34; Si58 5.97 7.94 20.34"}, {"state": "Ge in the third atomic layer (under a dimer row)", "formula": "GeSi₂₂₃H₃₂", "forms_relaxed_by_dft": 2, "bonded_neighbours_Å": {"Ge39": "Si55 2.40, Si59 2.40, Si24 2.46, Si23 2.46"}, "loewdin_charges_e": {"Ge39": -0.03, "mean of all atoms": 0.04}, "gap_eV": {"r²SCAN+rVV10": 0.28, "HSE06-D3(BJ)": 0.63}, "band_edges_from_the_vacuum_eV": {"r²SCAN+rVV10": {"highest_filled": -5.18, "lowest_empty": -4.9}, "HSE06-D3(BJ)": {"highest_filled": -5.33, "lowest_empty": -4.7}}, "dipole_e_Å": -0.33, "positions_Å": "Si23 8.03 5.83 22.97; Si24 11.77 6.04 22.97; Ge39 9.90 5.94 21.38; Si55 9.86 3.92 20.07; Si59 9.94 7.96 20.07"}, {"state": "Ge in the fourth atomic layer (between the dimer rows)", "formula": "GeSi₂₂₃H₃₂", "forms_relaxed_by_dft": 2, "bonded_neighbours_Å": {"Ge58": "Si75 2.44, Si42 2.45, Si38 2.45, Si74 2.45"}, "loewdin_charges_e": {"Ge58": -0.07, "mean of all atoms": 0.04}, "gap_eV": {"r²SCAN+rVV10": 0.28, "HSE06-D3(BJ)": 0.63}, "band_edges_from_the_vacuum_eV": {"r²SCAN+rVV10": {"highest_filled": -5.18, "lowest_empty": -4.9}, "HSE06-D3(BJ)": {"highest_filled": -5.33, "lowest_empty": -4.7}}, "dipole_e_Å": -0.32, "positions_Å": "Si38 5.94 5.91 21.76; Si42 5.94 9.93 21.76; Ge58 5.97 7.92 20.36; Si74 4.01 7.92 18.88; Si75 7.91 7.92 18.88"}, {"state": "Ge in the fourth atomic layer (under a dimer row)", "formula": "GeSi₂₂₃H₃₂", "forms_relaxed_by_dft": 2, "bonded_neighbours_Å": {"Ge59": "Si76 2.39, Si43 2.40, Si39 2.40, Si75 2.41"}, "loewdin_charges_e": {"Ge59": -0.12, "mean of all atoms": 0.04}, "gap_eV": {"r²SCAN+rVV10": 0.28, "HSE06-D3(BJ)": 0.63}, "band_edges_from_the_vacuum_eV": {"r²SCAN+rVV10": {"highest_filled": -5.17, "lowest_empty": -4.9}, "HSE06-D3(BJ)": {"highest_filled": -5.32, "lowest_empty": -4.7}}, "dipole_e_Å": -0.32, "positions_Å": "Si39 9.90 5.91 21.42; Si43 9.90 9.93 21.42; Ge59 9.94 7.92 20.10; Si75 7.86 7.92 18.89; Si76 11.99 7.92 18.88"}, {"state": "Ge in the sixth atomic layer", "formula": "GeSi₂₂₃H₃₂", "forms_relaxed_by_dft": 2, "bonded_neighbours_Å": {"Ge87": "Si102 2.41, Si71 2.42, Si75 2.42, Si103 2.43"}, "loewdin_charges_e": {"Ge87": -0.07, "mean of all atoms": 0.04}, "gap_eV": {"r²SCAN+rVV10": 0.28, "HSE06-D3(BJ)": 0.63}, "band_edges_from_the_vacuum_eV": {"r²SCAN+rVV10": {"highest_filled": -5.18, "lowest_empty": -4.9}, "HSE06-D3(BJ)": {"highest_filled": -5.33, "lowest_empty": -4.7}}, "dipole_e_Å": -0.32, "positions_Å": "Si71 7.84 3.93 18.92; Si75 7.89 7.95 18.92; Ge87 7.87 5.94 17.57; Si102 5.91 5.94 16.18; Si103 9.93 5.94 16.26"}, {"state": "Ge in the ninth atomic layer", "formula": "GeSi₂₂₃H₃₂", "forms_relaxed_by_dft": 2, "bonded_neighbours_Å": {"Ge139": "Si122 2.42, Si151 2.42, Si155 2.42, Si123 2.42"}, "loewdin_charges_e": {"Ge139": -0.08, "mean of all atoms": 0.04}, "gap_eV": {"r²SCAN+rVV10": 0.28, "HSE06-D3(BJ)": 0.63}, "band_edges_from_the_vacuum_eV": {"r²SCAN+rVV10": {"highest_filled": -5.18, "lowest_empty": -4.9}, "HSE06-D3(BJ)": {"highest_filled": -5.33, "lowest_empty": -4.7}}, "dipole_e_Å": -0.32, "positions_Å": "Si122 5.90 7.92 14.91; Si123 9.92 7.92 14.96; Ge139 7.93 7.92 13.59; Si151 7.93 5.91 12.24; Si155 7.93 9.92 12.24"}]}, "run_times": ["r²SCAN+rVV10 relaxation in our DFT code, with the learned potential PET-MAD choosing the steps, 18 runs (256 atoms): 211 to 1,194 s each on 16 vCPUs (AMD EPYC, AMD EPYC 9755, Intel Xeon).", "r²SCAN+rVV10 single point in our DFT code, with a search for lower electronic states, 18 runs (256 atoms): 466 to 1,709 s each on 16 vCPUs (AMD EPYC, AMD EPYC 9755, Intel Xeon).", "rev-vdW-DF2 single point in our DFT code, with a search for lower electronic states, 8 runs (256 atoms): 144 to 487 s each on 16 vCPUs (AMD EPYC, AMD EPYC 9755, Intel Xeon).", "RPBE single point in our DFT code, with a search for lower electronic states, 8 runs (256 atoms): 225 to 630 s each on 16 vCPUs (AMD EPYC, AMD EPYC 9755, Intel Xeon).", "a run of our DFT code that needed more memory, 7 runs (256 atoms): 346 to 1,413 s each on 16 vCPUs (AMD EPYC, AMD EPYC 9755, Intel Xeon).", "HSE06-D3(BJ) single point in our DFT code, with a search for lower electronic states, 7 runs (256 atoms): 1,118 to 2,658 s each on 32 vCPUs (AMD EPYC 9755, Intel Xeon).", "HSE06-D3(BJ) single point in our DFT code, with a search for lower electronic states (256 atoms): 40 s on one H100."]}